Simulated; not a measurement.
{"formula": "Sr5AgIn4", "space_group": "P4/mmm", "property": "electric field gradients and quadrupole couplings", "method": {"name": "r²SCAN", "program": "dft", "known_error": "In our tests on 74 crystals, 83 quadrupole couplings of various elements lay typically 10% from the measured ones, and within 25% four times in five, though small ones can be far off."}, "notes": ["Spin–orbit coupling is left out, which can move the gradients at and beside In. In our tests it moved some heavy elements' by next to nothing, and Bi's in Bi₂Se₃ by over half."], "caution": "Some of these results are doubtful; see the notes after them.", "structure": {"cell": {"a": 4.021, "c": 20.227}, "sites": [["Sr", "1a", 0, 0, 0], ["Sr", "2g", 0, 0, 0.2022], ["Sr", "2g", 0, 0, 0.4047], ["Ag", "1d", 0.5, 0.5, 0.5], ["In", "2h", 0.5, 0.5, 0.1025], ["In", "2h", 0.5, 0.5, 0.3023]], "relaxed_in": "r²SCAN", "starting_structure": "a calculated one from the Alexandria database"}, "values": {"sites": null}, "ground_state": {"method": "r²SCAN", "program": "dft", "energy_above_hull_meV_per_atom": 37, "magnetic_order": "none"}, "notes_on_the_results": {"notes": ["The gradients are for atoms at rest. Vzz is the tensor's principal value of largest size, in 10²¹ V/m², and η its asymmetry. C_Q is the size of eQVzz/h, for ¹¹⁵In, which has spin 9/2 and Q = +772 mb (Stone, IAEA, INDC(NDS)-0833, 2021). A site's number counts its element's sites in the structure's order. None is given as a value, since a gradient at In didn't settle.", "The gradient at In1 didn't settle, since its Vzz of about −0.01 changes by 0.16 on a coarser mesh of k-points.", "At In2, Vzz = −1.67 along c and η = 0, so ¹¹⁵In has C_Q = 31.2 MHz and its highest NQR line at 5.19 MHz. A coarser mesh of k-points changes it by 10%.", "By Löwdin's projections, In2's p orbital along the axis of Vzz holds 0.76 electrons, and the two across it 0.70 each on average. These counts move charge from anions to cations, so they compare only between sites with like neighbours, and to about 0.03 electron. In our tests an imbalance of under 0.2 electron followed the gradient poorly.", "Vzz at other sites: Sr1 −0.47, Sr2 +0.36, Sr3 −0.62, Ag −1.18.", "At another element's site that isn't called unsure, a coarser mesh of k-points may change the gradient by up to a quarter, or by 0.04 × 10²¹ V/m² where it is small."]}, "run_times": {"this_property": ["r²SCAN single point with electric field gradients, 2 runs (10 atoms): 12 s (576 k-points) and 16 s (1,200 k-points) on 16 vCPUs (AMD EPYC).", "r²SCAN single point (10 atoms, 288 k-points): 29 s on 4 vCPUs (AMD EPYC).", "Together these used 9.4 vCPU-minutes."]}}